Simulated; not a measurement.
{"formula": "Pb(OH)I", "space_group": "Pnma", "property": "point defect", "of": {"defect": "H vacancy"}, "method": {"name": "DD-RSH-CAM supercell at one k-point, with the atoms held where r²SCAN left them after a search in PBEsol, and corrected for its size", "program": "VASP 6.6.1, with our DFT code for the band gap and the permittivities, and pydefect 0.10.1 for the correction"}, "notes": ["VASP then ran DD-RSH-CAM on six of the defect's structures and on the perfect cell, with the atoms held. Those are the states that were stable in r²SCAN or might become so, and the hybrid hasn't tested any other charge. The valence-band top is the perfect cell's highest level, moved by r²SCAN's step from its k-point to the true top, and the gap of 4.2 eV is DD-RSH-CAM's by our DFT code. These values leave out spin–orbit coupling, which narrows the ground state's gap by 0.61 eV. DD-RSH-CAM's share of exact exchange falls from 100% at short range to 19% at long range, which is the inverse of the crystal's electronic permittivity, and is half way between at 0.4 Å.", "Only the nearest neighbours are listed, so longer bonds may be left out.", "In our tests on nine oxides of Zn, Cd or main-group metals, DD-RSH-CAM's gap was always wider than the measured one, by 0.7 eV on average. So this gap may be too wide, and levels may lie nearer one edge or both than is given.", "The remaining notes are on the crystal's structure and ground state.", "The gap in r²SCAN is typically 20 to 30% too narrow, by our tests.", "With spin–orbit coupling a gap in r²SCAN is usually too narrow, so it needn't be nearer the real one than the gap without."], "caution": "Some of these results are doubtful; see the notes after them.", "values": {"host_band_gap_eV": 4.23, "stable_charges": null, "transition_levels": [{"charges": "+3/+1", "above_valence_band_eV": null, "below_conduction_band_eV": null}, {"charges": "+1/-1", "above_valence_band_eV": 0.97, "below_conduction_band_eV": 3.26}]}, "structure": {"cell": {"a": 7.913, "b": 4.233, "c": 10.558}, "sites": [["Pb", "4c", 0.1803, 0.25, 0.0794], ["O", "4c", 0.3858, 0.25, 0.4656], ["H", "4c", 0.3145, 0.25, 0.3911], ["I", "4c", 0.4483, 0.25, 0.819]], "relaxed_in": "r²SCAN", "starting_structure": "a calculated one from the Materials Project"}, "ground_state": {"method": "r²SCAN", "program": "our DFT code", "energy_above_hull_meV_per_atom": 0, "magnetic_order": "none"}, "notes_on_the_results": {"notes": ["Charges from +3 to −3 were calculated, in a supercell of 64 atoms whose images lie 11.6 Å apart. There, at one mean-value k-point, away from Γ, VASP relaxed about 31 defect structures with PBEsol, and then, with r²SCAN, the best at each charge that the defect held. A relaxation stops, often at its first step in the second functional, once it is predicted to gain under 4 meV more in the first or 8 meV in the second, and that gain is counted. One that runs out of steps may have up to 50 meV left. The size correction (after Kumagai and Oba) uses a static permittivity of 16 to 40 by axis.", "The study in r²SCAN has these doubts. At a charge of +3, but for the move of the valence-band top to HSE06's, holes are bound hardly more deeply than in the perfect crystal, if at all, and may lie on the host. So that charge isn't counted. Whether a charge more positive than +1 is stable isn't known, since that turns on an energy that this method can't give. The hybrid ran only on its structures, so a level beside a charge of +3 isn't settled here either.", "As the Fermi level rises through the gap, the defect's charge seems to go from +3 to +1, then −1. (+3/+1) isn't settled: at a charge of +2, its electron might trap itself in so polar a crystal, and no distortion that would trap it was calculated. Whatever that state's energy, the charges +3 and +1 cross 0.53 eV above the valence-band top and 3.70 eV below the conduction-band bottom. The charge of +1 may not be stable at all, since the state at a charge of +2 may lie lower. (+1/−1) lies 0.97 eV above the valence-band top and 3.26 eV below the conduction-band bottom. It takes more than one electron at once (negative U), and there the charge 0 lies 0.28 eV higher.", "Counting from the valence-band top, the study from r²SCAN's energies, in HSE06's gap of 3.7 eV, has (+3/+1) unsettled at 0.26 eV; (+1/−1) at 0.57 eV. That puts (+1/−1) 3.11 eV below HSE06's conduction-band bottom. Not all of that study's levels are settled.", "At a charge of −1, its nearest O (at first 0.97 Å away) moves about 0.1 Å outwards. At a charge of +1, one I atom nearby moves 1.2 Å towards the site, and then has 1 O at 1.97 Å. At a charge of +3, one I atom nearby moves 2.5 Å, into the empty site, and then has 1 O at 1.91 Å.", "At a charge of +3, DD-RSH-CAM leaves a force of 1.2 eV/Å, net of any in the perfect cell, on an atom, so that state might gain up to some tenths of an eV by relaxing.", "At positive charges the search also started with the atom that has lost its H bonded to a neighbouring one. Where that left a charge with several likely forms, r²SCAN relaxed each, and chose among them. At 0 the hybrid was also run on a form or spin that lay a little higher, and took the lower by its own energies. A lower form that none of the starts leads to isn't ruled out."], "on_the_method": {"known_error": "This sort of defect wasn't checked systematically, but donors' levels deeper than 0.1 eV were 0.4 eV from measured ones on average, and anion vacancies' 0.2 eV."}}, "run_times": {"this_property": ["Our DFT code, r²SCAN DFPT permittivity and Born charges with their ground state (16 atoms, 36 k-points, further k-points of its own for the field's response): 23 s on 16 vCPUs (AMD EPYC).", "Our DFT code, RPA@r²SCAN dielectric matrix at one q-point with its ground state (16 atoms, 2 k-points, 1,475 empty bands, 150 eV screening cutoff): 63 s on 16 vCPUs (Intel Xeon).", "Our DFT code, DD-RSH-CAM single point (16 atoms, 20 k-points): 78 s on 16 vCPUs (Intel Xeon).", "Our DFT code, DD-RSH-CAM's screened stand-in single point with band energies (16 atoms, 20 k-points, bands at 7 k-points): 3.1 min on 16 vCPUs (Intel Xeon).", "Our DFT code, r²SCAN single point, 2 runs (16 atoms): 11 s (36 k-points) and 21 s (120 k-points) on 4 vCPUs (AMD EPYC).", "Our DFT code, HSE06 single point with band energies (16 atoms, 20 k-points, bands at 7 k-points): 1.8 min on 16 vCPUs (AMD EPYC).", "Our DFT code, r²SCAN single point with band energies (16 atoms, 72 k-points, bands at 4 k-points): 24 s on 4 vCPUs (Intel Xeon).", "Our DFT code, r²SCAN DFPT Γ-point phonons, permittivity and Born charges with their ground state (16 atoms, 36 k-points, further k-points of its own for the field's response): 91 s on 16 vCPUs (Intel Xeon).", "Our DFT code, r²SCAN DFPT Γ-point phonons with their ground state (16 atoms, 120 k-points): 77 s on 16 vCPUs (Intel Xeon).", "pydefect, finite-size charge corrections, 48 runs: 2 to 7 s each on 4 vCPUs, summing to 2.6 min.", "Its runs, timed or not, include those on the perfect crystal, and the semilocal search for the defect's structures."]}}